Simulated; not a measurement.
{"formula": "W", "space_group": "Pm-3n", "property": "dilute substitutional solute", "of": {"solute": "Ti"}, "method": {"name": "r²SCAN supercell, relaxed in a fixed cell and corrected for its strain", "program": "dft", "known_error": "In pure non-magnetic metals, plain r²SCAN missed 22 measured heats of solution by 0.13 eV on average and up to 0.5, 32 changes of volume by 0.6 Å³ and up to 3.8, with transition metals' the worst, and 18 bindings with a vacancy by 0.07 eV and up to 0.2, and all three heats at saturation were 0.3 to 0.7 eV too high."}, "notes": ["One atom of Ti took the place of one of W in a supercell of 64 atoms that repeats every 10.1 Å, and the atoms were relaxed in the fixed cell. Each of two unlike sites was calculated.", "No site between the atoms was calculated. Each relaxation kept its starting symmetry, so a lower form with less would have been missed. Zero-point motion and the entropy of vibrations are left out.", "An element's sites are numbered in the order in which the structure lists them.", "The values leave out spin–orbit coupling.", "The remaining notes are on the crystal's structure and ground state.", "A real form can lie above another if it is made at high pressure or temperature. DFT can also misrank two forms, as r²SCAN puts rutile above anatase, and hcp Co above bcc."], "structure": {"cell": {"a": 5.054}, "sites": [["W", "2a", 0, 0, 0], ["W", "6c", 0.25, 0, 0.5]], "relaxed_in": "r²SCAN", "starting_structure": "a calculated one from the Open Quantum Materials Database"}, "values": {"replaces": "W", "site": ["W", "6c", 0.25, 0, 0.5], "heat_of_solution_from_its_element_eV": -0.35, "the_same_with_the_replaced_atom_put_in_its_reference_form_eV": -0.46, "heat_of_solution_at_saturation_eV": null, "change_of_volume_Å3_per_solute_atom": -0.3, "strongest_binding_with_a_neighbouring_vacancy_that_is_not_rare_eV": -0.01}, "ground_state": {"method": "r²SCAN", "program": "dft", "energy_above_hull_meV_per_atom": 111, "magnetic_order": "none"}, "notes_on_the_results": {"notes": ["Its heat of solution on W2 is −0.46 eV, counted from ω-Ti (space group P6/mmm, lower in r²SCAN than its usual form). It would be −0.12 eV on W1. At saturation the heat on W2 is 0.23 eV, with a chemical potential, counted from the element at 0 K, of −0.69 eV for Ti, in equilibrium with solid TiW₁₅ from our own calculations. That heat depends on how stable solid TiW₁₅ really is, for which only a predicted structure was used. The higher that is, the less dissolves. The heats in these notes put the replaced atom in its element's reference form, which by this method lies 110 meV per atom below the host. That lowers them by as much, or by more where a compound sets one. The heat at saturation isn't settled for this form of the host, and is only for information.", "Relaxing moves the nearest atoms: 6 W by 0.01 Å outwards on average. By the cell's stress and the host's bulk modulus, each atom of Ti would shrink the crystal by 0.3 Å³, or 2% of a mean atom's volume. The Ti has next to no moment.", "Its binding energy with a vacancy of W2 at 2.53 Å is −0.01 eV, which is too little to tell from none. There the Ti, which is on W2, moves 0.16 Å towards the empty site. With other neighbours it is −0.11 eV for W1 at 2.83 Å. Each is counted from the solute and the vacancy in cells of their own, with every cell corrected for its strain. A lone vacancy takes 3.74 eV on W2 and 4.17 eV on W1. A kind that takes over 0.3 eV more than the cheapest is rare, and its binding doesn't count.", "The remaining notes are on the crystal's structure and ground state.", "The crystal lies 111 meV per atom above another structure of this formula, a measured one (COD 9006486) in space group Im-3m."]}, "run_times": {"this_property": ["Choice of a supercell: 2 s on 16 vCPUs (AMD EPYC).", "r²SCAN single point, 3 runs (8 atoms, 1,024 k-points): 7 to 11 s each on 4 vCPUs (AMD EPYC), summing to 27 s.", "r²SCAN single point, 14 runs: from 30 s (64 atoms, 3×3×3 k-mesh, spin-polarised) to 4.7 min (63 atoms, 128 k-points) on 16 vCPUs (AMD EPYC), summing to 30 min.", "r²SCAN relaxation in a fixed cell, 12 runs (3×3×3 k-mesh): from 23 s (64 atoms, 3 steps) to 2.1 min (63 atoms, 6 steps) on 16 vCPUs, summing to 12 min.", "Together these used 11 vCPU-hours.", "Its runs, timed or not, include those on the perfect crystal, but not any shared ones behind its elements' energies and its competing phases."]}}